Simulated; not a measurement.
{"material": "amorphous Zr₈₁Sr₁₉ oxide", "nominal_atomic_percent": {"O": 64.41, "Sr": 6.76, "Zr": 28.83}, "how_its_cells_were_made": "The learned potential PET-MAD-S 1.6 cooled 6 melts of about 101 atoms (starting temperature 3700 to 4300 K) at 81 to 260 K/ps, with its pressure corrected to DFT's, to 45% of their starting temperature, and then to 300 K in a few ps. VASP, in r²SCAN+rVV10 without spin, then relaxed each glass's atoms and volume at 0 K. Springs kept the hot anions from pairing. So fast a quench leaves more disorder than a real glass has, and the composition may really crystallise or unmix.", "cell": "Number 3 of 6. One cell's values scatter about the glass's.", "atoms_in_the_cell": {"O": 65, "Sr": 7, "Zr": 29}, "structure": {"method": "A learned potential's quench, last relaxed in r²SCAN+rVV10 by our DFT code.", "cubic_cell_side_angstrom": 11.092, "positions_angstrom": {"O": [[0.9, 7.18, 3.41], [3.46, 2.14, 9.06], [7.01, 1.73, 8.53], [9.13, 2.38, 0.44], [9.5, 6.45, 7.96], [6.29, 6.6, 10.03], [6.95, 9.81, 7.28], [1.73, 3.18, 0.39], [9.38, 8.83, 0.58], [10.15, 3.77, 7.11], [0.53, 7.18, 0.26], [8.58, 1.25, 2.76], [7.6, 4.41, 1.08], [10.01, 9.42, 3.4], [6.32, 9.32, 10.75], [8.92, 6.79, 2.24], [5.03, 10.35, 3.56], [6.14, 2.34, 3.35], [6.99, 8.13, 5.03], [7.97, 10.73, 4.53], [1.59, 3.57, 7.59], [6.15, 6.55, 1.68], [4.42, 6.39, 7.27], [10.61, 1.97, 9.2], [10.1, 1.6, 4.8], [0.07, 4.59, 9.72], [0.75, 7.11, 8.67], [8.48, 3.6, 3.44], [3.77, 7.24, 4.19], [8.5, 0.08, 9.8], [10.84, 4.69, 1.3], [10.37, 0.15, 1.26], [4.01, 3.15, 6.17], [10.63, 6.01, 5.75], [1.33, 9.24, 1.62], [5.98, 1.04, 5.86], [8.03, 2.96, 6.14], [4.02, 8.41, 1.68], [8.27, 8.24, 9.2], [2.94, 9.03, 9.68], [4.6, 8.92, 6.1], [9.71, 8.98, 6.47], [9.4, 0.51, 7.07], [5.98, 2.25, 0.02], [4.58, 4.1, 2.01], [6.99, 0.28, 1.18], [1.48, 0.75, 10.41], [8.4, 5.72, 4.77], [2.97, 6.24, 0.89], [2.75, 4.8, 9.58], [8.9, 6.29, 10.61], [10.69, 9.66, 9.22], [3.06, 1.95, 3.63], [3.02, 4.83, 3.81], [0.4, 3.94, 4.33], [5.73, 5.45, 4.12], [5.06, 0.11, 8.71], [4.39, 11.03, 0.25], [8.32, 4.03, 9.21], [2.3, 0.09, 7.65], [0.95, 10.44, 5.26], [2.0, 5.85, 6.51], [7.02, 6.58, 7.03], [5.36, 3.94, 8.31], [7.2, 8.97, 2.1]], "Sr": [[1.46, 8.97, 7.3], [5.18, 4.57, 10.76], [10.84, 2.38, 2.42], [5.32, 8.46, 8.61], [1.66, 1.76, 5.79], [3.57, 1.94, 1.23], [2.67, 9.38, 3.76]], "Zr": [[1.4, 5.68, 4.59], [4.31, 6.15, 2.55], [3.12, 0.01, 9.39], [8.67, 9.96, 8.11], [7.68, 5.9, 8.79], [10.51, 0.28, 10.43], [10.1, 10.69, 5.2], [10.66, 7.93, 2.11], [1.38, 5.15, 0.18], [2.45, 8.25, 0.41], [5.29, 7.0, 5.57], [5.24, 2.0, 7.63], [7.65, 1.71, 4.61], [3.52, 4.65, 7.67], [7.49, 7.75, 0.38], [5.43, 9.88, 1.64], [6.44, 0.45, 10.24], [1.49, 2.73, 9.46], [7.54, 5.5, 2.91], [6.1, 10.06, 5.36], [8.91, 2.36, 7.98], [9.4, 4.28, 11.03], [0.31, 5.37, 7.66], [10.26, 7.69, 9.75], [8.67, 10.42, 2.17], [4.38, 3.29, 4.05], [9.63, 4.09, 5.16], [7.36, 2.41, 1.57], [8.7, 7.21, 6.04]]}}, "density": {"method": "The volume that VASP's r²SCAN+rVV10 gave after the learned potential's quench.", "known_error": "It was 4% from the measured density (root mean square) in 45 oxide glasses and dense films.", "g_per_cm3": 5.23}, "thermal_conductivity": {"method": "Calculated by the harmonic theory of Allen and Feldman, in r²SCAN+rVV10 without spin, by our plane-wave PAW DFT code. That relaxed the cell's atoms again at its volume, to 0.003 eV/Å, and found its force constants by perturbation theory, at 500 eV and Γ. They were interpolated to 4×4×4 wavevectors, with the long-ranged forces of the Born charges. A mode's diffusivity sums its couplings to the others by the heat flux, and we gave that sum's delta function a Gaussian's standard deviation of 1.1 meV, which is four spacings of the lower half of the modes. The modes have Bose–Einstein statistics, and the structure is frozen at every temperature. Anharmonicity, the long free paths of sound waves, any electrons' heat and a film's interfaces are left out.", "known_error": "It usually reads low, and it failed its check on films. For about 55 bulk oxide glasses at room temperature, it gave a median 0.8 of the measured value, and 0.65 to 1.1 for eight in ten. About a quarter of those were measured as diffusivities, which we multiplied by our own heat capacities. For 19 oxide and nitride films the median was 0.8 too, but that range was 0.5 to 1.6, and it predicted the changes between one laboratory's films no better than assuming none. In–Zn and In–Ga–Zn oxides read 0.45 to 0.75, and no oxide of Hf or Zr could be checked. Other temperatures are nearly unchecked, and the cold values can be much lower still, as Si₃N₄'s was at 100 K.", "at_300_k_w_per_m_k": 0.869, "along_x_y_and_z_at_300_k_w_per_m_k": [0.807, 0.926, 0.874], "by_temperature_w_per_m_k": {"100 K": 0.439, "150 K": 0.61, "200 K": 0.73, "250 K": 0.812, "300 K": 0.869, "400 K": 0.937, "500 K": 0.974, "600 K": 0.996}}, "dielectric_response": {"method": "Perturbation theory in r²SCAN+rVV10 by our DFT code, on a shifted 2×2×2 mesh, with the ions' part from the harmonic modes at Γ. One soft mode can dominate that part in a cell.", "known_error": "These weren't themselves checked against measurements. In 356 oxide cells both constants were a median 2% above those of a method in VASP, whose static constant erred by about 25% against measured oxides. That one was 1.6 to 1.8 times too high for five of nine films with much La or Zr, and only 0.4 to 0.6 of the four highest measured constants, those of Nb₂O₅, SrTa₂O₆, LaLuO₃ and a bismuth borate.", "electronic_dielectric_constant": 4.28, "static_dielectric_constant": 20.0, "mean_born_charges_e": {"O": -2.49, "Sr": 2.62, "Zr": 4.95}}, "notes_on_the_results": {"remarks": ["1 of the 6 melts showed Bragg peaks at first, and ended amorphous only when cooled again, faster."]}, "run_times": ["r²SCAN+rVV10 relaxation, perturbation theory with a field and Allen–Feldman sums in our DFT code (101 atoms): 598 s on 16 vCPUs (AMD EPYC)."]}